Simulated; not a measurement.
{"formula": "Tl6WO12", "space_group": "R-3", "property": "refractive index and optical absorption", "method": {"name": "r²SCAN by independent particles, moved to HSE06's gap, without excitons, local fields, phonons or spin–orbit coupling", "program": "dft", "known_error": "In our tests on 54 crystals with direct gaps over 1.2 eV, it missed the refractive index measured below the gap by 3% on average, while Abbe numbers were about a quarter too high, and absorption near the edge was often only half the measured."}, "notes": ["The onsets share the error of HSE06's gap. In our tests on 150 semiconductors to which it gave 1 to 4 eV, HSE06 missed the measured gap by 0.3 eV on average, and was up to about 1 eV too narrow in ionic ones."], "caution": "Some of these results are doubtful; see the notes after them.", "structure": {"cell": {"a": 9.77, "c": 9.399}, "sites": [["Tl", "18f", 0.0415, 0.2555, 0.6516], ["W", "3a", 0, 0, 0], ["O", "18f", 0.0199, 0.2225, 0.3969], ["O", "18f", 0.0247, 0.1748, 0.8861]], "relaxed_in": "r²SCAN", "starting_structure": "a calculated one from the Materials Project"}, "values": {"refractive_index_at_long_wavelengths": 2.49, "electronic_permittivity": 6.18, "refractive_index_at_589_nm": 2.81, "refractive_index_at_589_nm_by_polarisation": {"across c": 2.83, "along c": 2.76}, "birefringence_at_long_wavelengths": 0.094, "birefringence_at_589_nm": 0.067, "abbe_number": null, "onset_of_direct_absorption_at_1_per_μm_eV": 1.8, "onset_above_band_gap_eV": 0.44, "onset_of_direct_absorption_at_10_per_μm_eV": 2.91, "direct_absorption_at_589_nm_per_μm": 2.1, "efficiency_of_an_ideal_solar_cell_0.5_μm_thick_by_direct_absorption_percent": 19.8}, "ground_state": {"method": "r²SCAN", "program": "dft", "energy_above_hull_meV_per_atom": 0, "magnetic_order": "none"}, "notes_on_the_results": {"notes": ["Every transition is moved up by 0.81 eV, which makes the least direct gap 1.37 eV, as in HSE06. That is also its band gap.", "The transition across r²SCAN's least direct gap, at Γ, is forbidden or nearly so: its Kane energy 2|p|²/m is under 0.01 eV. The first transition at that point whose mean Kane energy is 1 eV or more lies 0.72 eV higher.", "Direct absorption that is under 1 per μm, but can still matter in a thick piece, begins at the least direct gap of 1.37 eV.", "Some polarisation reaches 1 per μm at 1.76 eV, and at 1.99 eV all of them do, a spread of 0.23 eV. By axis, it is first reached at 1.76 eV across c and 1.99 eV along c.", "Up to 8 eV, the mean ε₂, smoothed by 0.1 eV, has a peak of 7.5 at 4.5 eV.", "Light of 589 nm lies above the direct gap, so the index there is the real part of a complex one, which we haven't tested and which can change fast with the wavelength. The mean index rises by 0.0971 from 656 to 486 nm, for an Abbe number of 18.6, which doesn't count, since the crystal absorbs at or near those wavelengths.", "Sunlight (AM1.5G) offers 34.1 mA/cm² above the band gap of 1.37 eV, of which a film 500 nm thick on a mirror, with no reflection at its front, absorbs 20.3. With only the radiative loss of a perfect absorber with that gap, a film's efficiency would be 19.8%. That is as uncertain as the absorption near the edge.", "The shift exceeds the gap that it corrects, so the strength of the absorption near the edge is uncertain. If p, d or f levels of Tl and W form a band edge, spin–orbit coupling mixes them, which can brighten a weak or forbidden transition, though not one that parity forbids, and can shrink the spread between polarisations.", "The remaining notes are on the crystal's structure and ground state.", "At its size, the gap in r²SCAN is typically 20 to 40% too narrow, by our tests, and can be under half the real one."]}, "run_times": {"this_property": ["HSE06 single point with band energies (19 atoms, 81 k-points, bands at 5 k-points): 52 s on 16 vCPUs (AMD EPYC).", "r²SCAN single point with independent-particle optics (19 atoms, 162 k-points, 144 bands, k·p interpolation between the k-points): 27 s on 16 vCPUs (Intel Xeon).", "r²SCAN single point with independent-particle optics (19 atoms, 162 k-points, 1 k-point for the optics, 30 empty bands): 11 s on 16 vCPUs (Intel Xeon).", "Together these used 24 vCPU-minutes."]}}